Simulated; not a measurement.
{"formula": "Ba2Au4Ga3Ge", "space_group": "P-4m2", "property": "plasma frequency and Fermi velocity", "method": {"name": "r²SCAN", "program": "The DFT code and BoltzTraP2 26.3.1", "known_error": "In our tests on 28 metals, its plasma frequencies missed the measured ones by 13% in the median and were mostly too high, most of all in the magnets Fe and FeSn, at 1.7 and 2.6 times the measured."}, "notes": ["BoltzTraP2 interpolated the bands from 594 irreducible k-points. The sums over the Fermi surface are at 300 K, without spin–orbit coupling. The plasma frequency is Drude's, unscreened. All electrons are taken to have one mean free path λ, which isn't calculated. Correlations that make electrons heavier are left out."], "values": {"plasma_frequency_eV": 4.08, "rms_fermi_velocity_1e5_m_per_s": 5.15, "resistivity_times_mean_free_path_1e-16_ohm_m2": 16.9, "lowest_plasma_frequency_eV": 2.62, "highest_plasma_frequency_eV": 4.65, "resistivity_times_mean_free_path_along_best_axis_1e-16_ohm_m2": 12.7, "resistivity_times_mean_free_path_along_worst_axis_1e-16_ohm_m2": 48.5}, "structure": {"cell": {"a": 4.712, "c": 10.29}, "sites": [["Ba", "2g", 0, 0.5, 0.2535], ["Au", "1a", 0, 0, 0], ["Au", "1b", 0.5, 0.5, 0], ["Au", "2g", 0, 0.5, 0.6253], ["Ga", "1c", 0.5, 0.5, 0.5], ["Ga", "2g", 0, 0.5, 0.8831], ["Ge", "1d", 0, 0, 0.5]], "relaxed_in": "r²SCAN", "starting_structure": "a calculated one from the Alexandria database"}, "ground_state": {"method": "r²SCAN", "program": "dft", "energy_above_hull_meV_per_atom": 14, "magnetic_order": "none"}, "notes_on_the_results": {"notes": ["The plasma frequency is 4.65 eV in the ab plane and 2.62 along c, with a root mean square of 4.08. On their own k-mesh, these sums have 0.55 states per eV and atom at the Fermi level.", "The resistivity times λ is 12.7 × 10⁻¹⁶ Ω m² in the ab plane and 48.5 along c, with a harmonic mean of 16.9."]}, "run_times": {"this_property": ["r²SCAN single point with band energies (10 atoms, 196 k-points, bands at 40 k-points): 29 s on 4 vCPUs (AMD EPYC).", "r²SCAN single point with band energies, 6 runs (10 atoms, 196 k-points): from 21 s (bands at 105 k-points) to 42 s (bands at 320 k-points) on 16 vCPUs (AMD EPYC), summing to 3.4 min.", "BoltzTraP2, band interpolation and Boltzmann transport, 4 runs (10 atoms, 6 bands): from 4 s (40 irreducible k-points) to 8 s (594 irreducible k-points) on 4 vCPUs (AMD EPYC), summing to 21 s.", "Together these used 58 vCPU-minutes."]}}